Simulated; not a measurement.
{"formula": "SnO", "space_group": "P4/nmm", "property": "a dopant's or impurity's charge states, levels and formation energy", "of": {"defect": "Li on Sn's site"}, "series": ["Guests on Sn's site in SnO (P4/nmm)", "Li on Sn's site in different crystals"], "results": {"r²SCAN+rVV10": {"method": {"name": "r²SCAN+rVV10 supercell at one k-point, searched from several starting structures in PBEsol, corrected for its size, and set against HSE06's band edges, with the energies of the states that are stable or nearly so from a larger supercell of 100 atoms at four k-points", "program": "VASP 6.6.1 for the supercells and the alignment of the band edges, and our DFT code for the host's permittivities, gap in HSE06 and competing phases, with our own scripts for the search, the relaxations and the size correction", "known_error": "As it's run here, 23 levels of single acceptors were 0.20 eV from measured ones on average, or 48% of their mean depth, and mostly too deep. It gave no value for 1 more, which may be the harder ones. For impurities of all sorts it missed our pass mark in Ge, since it lacked over a fifth of the levels and it often mistook the change from one guest to another: 29 levels were 24% of the gap off on average, and mostly too high. The tests of the method as it's run here weren't blind: the calculation, and our rules for which values count, were refined after results on those cases had been seen, though nothing was fitted to them. With earlier builds and no larger supercell, a blind test missed our pass mark on 15 acceptors, whose depths were 0.20 eV from measured ones on average (75% of the mean depth), and mostly too large. Formation energies were checked only for 8 interstitial 3d metals in Si, and were 0.43 eV (16%) from measured ones on average, and mostly too low.", "formation_energies": "They are VASP's, all raised by 0.04 eV, which is our DFT code's difference from it on single points at a charge of −1, each with its own elements. That is because VASP's PAW files here are lighter."}, "values": {"host_band_gap_in_HSE06_eV": 0.27, "stable_charges": [0, -1], "transition_levels": [{"charges": "0/-1", "rests_on": "a hydrogen-like model with r²SCAN's band mass", "above_valence_band_eV": 0.11, "below_conduction_band_eV": 0.16, "kind": "shallow acceptor"}], "formation_energy_with_fermi_level_at_valence_band_top_eV": {"0": 0.51, "-1": 0.62}, "formation_energy_with_fermi_level_in_mid_gap_eV": 0.48, "growth_for_these_energies": {"favours_the_defect": "most", "chemical_potentials_from_elements_at_0_K_eV": {"Li": -1.95, "Sn": 0.0}, "in_equilibrium_with": ["the phases into which the crystal would decompose, in its place", "elemental Sn", "solid SnO₂ from the Materials Project", "solid Li₂SnO₃"]}}, "bader_charges": {"method": "Bader's partition of r²SCAN+rVV10's density in our DFT code, on VASP's structures and spins, in units of e. They are usually much smaller than formal charges.", "by_the_cell's_charge": {"−1": {"guest": 0.9, "atom_that_it_replaces": 1.33, "nearest_neighbours": [{"element": "O", "count": 4, "mean_charge": -1.37, "in_the_perfect_crystal": -1.33}]}}}, "second_code": {"method": "Our DFT code repeated the stable states in r²SCAN+rVV10 as single points on VASP's structures and spins, with its own PAW files and its own energies of the elements. It then searched each for a lower electronic state, with the spin free and the atoms held. The structures, the band edges, any change in a larger supercell and any hydrogen-like estimate are taken from the first calculation, so those aren't checked.", "formation_energy_from_the_elements_in_mid_gap": {"VASP_eV": -1.51, "dft_eV": -1.47, "difference_as_percent": 2.5}, "search_by_charge": {"−1": "It found no state more than 0.05 eV lower."}}}, "HSE06": {"method": {"name": "HSE06 supercell at one k-point, with the atoms relaxed from where r²SCAN+rVV10 left them after a search in PBEsol, and corrected for its size, with r²SCAN+rVV10's changes of energy in a larger supercell of 100 atoms at four k-points", "program": "Our DFT code, after the semilocal runs in VASP 6.6.1, with our own scripts for the search, the relaxations and the size correction", "known_error": "As it's run here, 22 levels of single acceptors were 0.12 eV from measured ones on average, or 29% of their mean depth. It gave no value for 2 more, which may be the harder ones. For impurities of all sorts it missed our pass mark in Ge, since it lacked over a fifth of the levels and it often mistook the change from one guest to another: 30 levels were 24% of the gap off on average, and mostly too high. The tests of the method as it's run here weren't blind: the calculation, and our rules for which values count, were refined after results on those cases had been seen, though nothing was fitted to them."}, "values": {"host_band_gap_eV": 0.33, "stable_charges": [0, -1], "transition_levels": [{"charges": "0/-1", "rests_on": "a hydrogen-like model with r²SCAN's band mass", "above_valence_band_eV": 0.11, "below_conduction_band_eV": 0.22, "kind": "shallow acceptor"}]}, "second_code": {"method": "For a random sample, VASP repeated this study in HSE06 with its own PAW files, from the same structures of r²SCAN's, which it relaxed. It shares the host's gap, the step from the supercell's k-point to the valence-band top, the permittivity and r²SCAN's changes in a larger supercell. It tried only the spins that r²SCAN had, and made no search for a lower state.", "formation_energy_from_the_elements_in_mid_gap": {"dft_eV": -1.78, "VASP_eV": -1.75, "difference_as_percent": 1.8}, "result": "Neither code has a settled deep level."}}, "DD-RSH-CAM": {"method": {"name": "DD-RSH-CAM supercell at one k-point, with the atoms relaxed from where r²SCAN+rVV10 left them after a search in PBEsol, and corrected for its size, with r²SCAN+rVV10's changes of energy in a larger supercell of 100 atoms at four k-points", "program": "Our DFT code, after the semilocal runs in VASP 6.6.1, with our own scripts for the search, the relaxations and the size correction", "known_error": "As it's run here, 20 levels of single acceptors were 0.53 eV from measured ones on average, or 122% of their mean depth, and mostly too deep. We count that as a miss. It gave no value for 4 more, which may be the harder ones. For impurities of all sorts it missed our pass mark in Ge, since it lacked over a fifth of the levels and it often mistook the change from one guest to another: 30 levels were 23% of the gap off on average, and mostly too high. The tests of the method as it's run here weren't blind: the calculation, and our rules for which values count, were refined after results on those cases had been seen, though nothing was fitted to them."}, "values": {"host_band_gap_eV": 0.56, "stable_charges": [0, -1], "transition_levels": [{"charges": "0/-1", "rests_on": "a hydrogen-like model with r²SCAN's band mass", "above_valence_band_eV": 0.11, "below_conduction_band_eV": 0.45, "kind": "shallow acceptor"}]}, "second_code": {"method": "For a random sample, VASP repeated this study in DD-RSH-CAM with its own PAW files, from the same structures of r²SCAN's, which it relaxed. It shares the host's gap, the step from the supercell's k-point to the valence-band top, the permittivity and r²SCAN's changes in a larger supercell. It tried only the spins that r²SCAN had, and made no search for a lower state.", "result": "Neither code has a settled deep level."}}}, "agreement": "The functionals r²SCAN+rVV10, HSE06 and DD-RSH-CAM agree that this defect can turn negative (an acceptor level), and that it is stable at a charge of 0 and −1. A level counts here however deep it is, and needn't dope the crystal. The one level that can be compared is (0/−1): r²SCAN+rVV10, HSE06 and DD-RSH-CAM make it shallow by the same hydrogen-like model, and differ by 21% of the gap. These results aren't independent: the hybrids start from r²SCAN+rVV10's structures and spins, or from each other's, and try no other charge, and r²SCAN+rVV10 takes HSE06's band edges.", "formation_energy_from_the_elements_in_mid_gap": {"about": "The guest comes from its element at 0 K, and any atom that it replaces returns to its own, so no compound limits their chemical potentials. The Fermi level is in the middle of HSE06's gap, and each method has its own lowest charge there. The elements have r²SCAN's structures and magnetic orders in each method, but for weak moments and moves worth under 0.05 eV, and any change that r²SCAN found in a larger supercell is added in each. Unless it's noted otherwise, the r²SCAN and rev-vdW-DF2 values are VASP's, shifted by our DFT code's difference from it on single points in r²SCAN. The HSE06 value comes from the same code and supercells as its levels, with no dispersion forces. The rev-vdW-DF2 value comes from single points in VASP on r²SCAN's structures and spins, at each charge within 0.5 eV of the lowest in r²SCAN. HSE06's and rev-vdW-DF2's formation energies haven't been checked against measurements.", "r²SCAN+rVV10": {"program": "VASP, shifted towards our DFT code", "charge": -1, "energy_eV": -1.47}, "HSE06": {"program": "our DFT code", "charge": -1, "energy_eV": -1.78, "by_charge_with_fermi_level_at_valence_band_top_eV": {"−1": -1.61}}, "rev-vdW-DF2": {"program": "VASP, shifted towards our DFT code", "charge": -1, "energy_eV": -1.42}, "agreement": {"on_the_sign": "they agree", "spread_eV": 0.36, "spread_as_percent_of_the_mean_size": 23}}, "explaining_quantities": {"about": "These are for the first supercell, and the charges that came out stable, except those whose energy is only an estimate. Each functional relaxes from the last one's structure, and stops once it's predicted to gain under 8 meV more (16 in r²SCAN, after its first step), so distances may be a few hundredths of an Å off its own minimum, or still the last one's. One k-point can split bonds that should be equal, by as much as 6% for a soft centre in a narrow gap, and so a splitting of that size doesn't show a real distortion. A guest's move off its site may be false too. Orbitals are Kohn–Sham ones at the supercell's one k-point, which misses the band edges, and count from that functional's own valence-band top with no correction for the cell's charge, so they aren't transition levels. The nearest atoms needn't all be bonded.", "host_band_edges_on_r²SCAN+rVV10's_structure_with_the_mean_potentials_aligned": {"r²SCAN+rVV10": {"valence_band_top_eV": 0.0, "conduction_band_bottom_eV": 0.03}, "HSE06": {"valence_band_top_eV": -0.16, "conduction_band_bottom_eV": 0.11}}, "host_static_permittivity_in_r²SCAN_principal_values": [12.6, 22.2, 22.2], "r²SCAN+rVV10": {"moments_and_shares": "within VASP's atomic spheres", "nearest_atoms_of_the_replaced_atom_Å": {"O": [2.22, 2.22, 2.22, 2.22]}, "by_charge": {"-1": {"no_atom_moved_in_this_functional": true, "nearest_atoms_Å": {"O": [2.02, 2.02, 2.02, 2.02]}, "guest_off_its_site_Å": 0.7, "largest_move_of_a_host_atom_Å": 0.09, "the_cell's_moment_μB": 0, "highest_filled_orbital": {"eV": -0.24, "percent_on_the_guest": 0}, "lowest_empty_orbital": {"eV": 1.09, "percent_on_the_guest": 0}}}}, "HSE06": {"moments_and_shares": "Hirshfeld's and Voronoi's, in our DFT code", "nearest_atoms_of_the_replaced_atom_Å": {"O": [2.21, 2.21, 2.21, 2.21]}, "by_charge": {"-1": {"nearest_atoms_Å": {"O": [2.01, 2.02, 2.02, 2.02]}, "guest_off_its_site_Å": 0.7, "largest_move_of_a_host_atom_Å": 0.08, "the_cell's_moment_μB": 0, "highest_filled_orbital": {"eV": -0.31, "percent_on_the_guest": 1}, "lowest_empty_orbital": {"eV": 1.48, "percent_on_the_guest": 2}}}}, "DD-RSH-CAM": {"moments_and_shares": "Hirshfeld's and Voronoi's, in our DFT code", "nearest_atoms_of_the_replaced_atom_Å": {"O": [2.2, 2.2, 2.2, 2.2]}, "by_charge": {"-1": {"nearest_atoms_Å": {"O": [2.01, 2.01, 2.02, 2.02]}, "guest_off_its_site_Å": 0.71, "largest_move_of_a_host_atom_Å": 0.09, "the_cell's_moment_μB": 0, "highest_filled_orbital": {"eV": -0.29, "percent_on_the_guest": 1}, "lowest_empty_orbital": {"eV": 1.72, "percent_on_the_guest": 2}}}}}, "structure": {"host": {"relaxed_in": "r²SCAN+rVV10", "relaxed_by": "our DFT code", "origin_choice": 2, "cell": {"a": 3.795, "c": 4.767}, "sites": [["Sn", "2c", 0.25, 0.25, 0.2403], ["O", "2a", 0.75, 0.25, 0]], "starting_structure": "a measured one from the Crystallography Open Database"}, "defect_in_r²SCAN+rVV10": {"supercell_vectors_Å": [[7.589, -3.795, 4.767], [3.795, 7.589, -4.767], [-3.795, 7.589, 4.767]], "the_16_nearest_atoms_from_the_guest_by_charge_Å": {"-1": [["O", 0.0, 1.95, -0.52], ["O", 0.0, -1.95, -0.52], ["O", 1.96, 0.0, -0.51], ["O", -1.96, -0.01, -0.49], ["Sn", 1.88, -1.87, -1.6], ["Sn", -1.89, 1.87, -1.59], ["Sn", 1.88, 1.87, -1.59], ["Sn", -1.9, -1.88, -1.58], ["Sn", 0.0, -3.73, 0.69], ["Sn", 0.0, 3.74, 0.67], ["Sn", 3.75, 0.01, 0.69], ["Sn", -3.75, 0.0, 0.69], ["Sn", -0.01, -0.01, -4.08], ["Sn", 1.88, 1.87, 3.16], ["Sn", 1.91, -1.87, 3.18], ["Sn", -1.91, -1.89, 3.17]]}}}, "notes": {"on all the methods": ["Charges from +1 to −1 were calculated, in a supercell of 48 atoms whose images lie 9.7 Å apart. There, at one mean-value k-point, away from Γ, VASP relaxed 13 defect structures with PBEsol, and then, with r²SCAN+rVV10, the best at each charge that the defect held. A relaxation stops, often at its first step in the second functional, once it is predicted to gain under 4 meV more in the first or 8 meV in the second (16 after its first step), and that gain is counted. One that runs out of steps may have up to 50 meV left. The size correction (after Kumagai and Oba) uses a static permittivity of 13 to 22 by axis. That permittivity may not be converged. Of the structures in PBEsol, 4 began from random distortions, at a charge of −1. Where PBEsol left other forms near the best there, the lowest few were relaxed in r²SCAN+rVV10 too. That stage found no clearly lower state that is counted.", "Only the nearest neighbours are listed, so longer bonds may be left out.", "Every value leaves out spin–orbit coupling.", "The host was relaxed with its symmetry kept. On a coarser k-mesh that both codes took, VASP's gap with the supercell's PAW files differs from our DFT code's in HSE06 by +0.017 eV (+6.2%), and in DD-RSH-CAM by +0.030 eV (+8.4%).", "DD-RSH-CAM's share of exact exchange comes from the electronic permittivity in r²SCAN, and wasn't made self-consistent. Fitted to the screening in the random-phase approximation on r²SCAN's bands, its inverse range is 1.30 Å⁻¹.", "The search can still miss a lower structure. In 91 settled defects of a random sample, twelve further random starting structures at each charge that they held lowered the least energy at some Fermi level by over 0.1 eV in 11, in r²SCAN's first supercell. The median of those falls was 0.4 eV (17% of the gap), and the largest 1.9 eV. Counting unstable charges too, 27 of 424 states fell by over 0.1 eV. This record's values include no such further random structures.", "To scale any error here, 0.1 eV is 37% of this crystal's gap in HSE06. The tests and other runs of ours that the methods' notes cite mostly used earlier builds of the programs."], "on r²SCAN+rVV10": ["Aligned by the mean electrostatic potential, HSE06's valence-band top lies 0.16 eV below r²SCAN+rVV10's, and its conduction-band bottom 0.08 eV above r²SCAN+rVV10's, whose gap is 0.03 eV with the supercell's settings. Since its bands meet or nearly do, r²SCAN+rVV10's edges needn't be the same states as HSE06's, so whatever rests on them is rough. Unless it is said below, a deep level stays put while those edges move, so its depth changes by that edge's shift.", "With r²SCAN+rVV10, VASP also relaxed the states that are stable or nearly so in a larger supercell, of 100 atoms whose images lie 12.3 Å apart, and corrected them likewise. That changed their energies by +0.03 eV at −1. In that cell they and the perfect crystal were last relaxed with four k-points in place of one, which by itself changed their energies by up to 0.02 eV. The results include those changes, while the structures are the first cell's. Any other charge takes the change of the nearest one that was repeated. Counting from the valence-band top, the first cell alone gave (0/−1) shallow, about 0.11 eV from the valence-band top by a hydrogen-like model.", "The level (0/−1) is shallow: no deeper state of its hole was found by a search that began in PBEsol, and a hydrogen-like model with a calculated band mass of 2.6 free-electron masses binds it by roughly 0.11 eV.", "At a charge of −1, it has 4 O at 2.02 Å, where Sn had 4 O at 2.22 Å, and lies 0.7 Å off the site.", "These energies put the crystal 40 meV per atom above its competing phases of other formulas, so it is taken as level with them, which narrows the chemical potentials' range or fixes them.", "With the Fermi level at the valence-band top, the formation energy is 4.76 eV at a charge of +1. By these runs that charge is never stable, and in a larger cell the defect may not keep it.", "O₂ is taken as no richer than at 1000 K and 1 bar, and all else is at 0 K.", "The chemical potentials rest on energies at 0 K in r²SCAN+rVV10, by our DFT code, of the elements, the host and any competing phases, each relaxed within its symmetry and searched for lower magnetic states in small cells. Those phases were picked from lists of known and predicted crystals by earlier calculations and learned potentials' estimates, so one may have been missed. Unmeasured cells that seem to be only the host with a little of the guest weren't counted."], "on HSE06": ["Our DFT code then relaxed the perfect cell and three of the defect's structures in HSE06, on the same lattice but without dispersion forces. The perfect cell's atoms moved by up to 0.01 Å, which gained 0.05 eV, and the defect's structures were given the same moves beforehand. The valence-band top and the gap of 0.33 eV are HSE06's by our DFT code for the crystal's own cell, whose atoms were relaxed likewise, but on a k-mesh and with its symmetry kept. That widened the gap by 0.06 eV.", "At each structure's end our DFT code searched for a lower electronic state, with the net spin free. The atoms were held in that search, so it can miss a state that is lower only once they have moved. For the states that count it found none more than 0.03 eV lower.", "With r²SCAN+rVV10, VASP also relaxed the states that are stable or nearly so in a larger supercell, of 100 atoms whose images lie 12.3 Å apart, and corrected them likewise. That changed their energies by +0.03 eV at −1. In that cell they and the perfect crystal were last relaxed with four k-points in place of one, which by itself changed their energies by up to 0.02 eV. HSE06 wasn't run in that cell, and its energies at those charges are given the same changes. Any other charge takes the change of the nearest one that was repeated.", "As the Fermi level rises through the gap, the defect's charge goes from 0 to −1. (0/−1) is shallow: no deeper state of its hole was found, and a hydrogen-like model with a calculated band mass of 2.6 free-electron masses binds it by roughly 0.11 eV. No positive state was found to be stable in the gap.", "Counting from the valence-band top, the study from r²SCAN+rVV10's energies, in HSE06's gap of 0.27 eV on r²SCAN's structure, has (0/−1) shallow, about 0.11 eV from the valence-band top by a hydrogen-like model.", "At a charge of −1, it has 4 O at 2.02 Å, where Sn had 4 O at 2.21 Å, and lies 0.7 Å off the site.", "In HSE06 some of the charge is in a band at a charge of 0, so that state is left out.", "The defect's own relaxation in HSE06 gained 0.04 eV at +1 and 0.01 eV at −1.", "These further numbers aren't settled. A state at a charge of 0 isn't counted, since some of the charge is in a band. If it is counted, then by HSE06's own states, at +1, 0 and −1, (0/−1) lies 0.07 eV inside the valence band. The energy of so spread a hole depends on the cell. At its one k-point, the perfect crystal's highest filled level lies 0.27 eV below the valence-band top, and the hole gains up to 0.16 eV by exchange with itself.", "A shallow level's depth isn't the hybrid's own, since the model takes the mass and permittivity that the study in r²SCAN used."], "on DD-RSH-CAM": ["Our DFT code then relaxed the perfect cell and three of the defect's structures in DD-RSH-CAM, on the same lattice but without dispersion forces. The perfect cell's atoms moved by up to 0.03 Å, which gained 0.26 eV, and the defect's structures were given the same moves beforehand. The valence-band top and the gap of 0.56 eV are DD-RSH-CAM's by our DFT code for the crystal's own cell, whose atoms were relaxed likewise, but on a k-mesh and with its symmetry kept. That widened the gap by 0.20 eV. DD-RSH-CAM's share of exact exchange falls from 100% at short range to 13% at long range, which is the inverse of the crystal's electronic permittivity, and is half way between at 0.4 Å.", "At each structure's end our DFT code searched for a lower electronic state, with the net spin free. The atoms were held in that search, so it can miss a state that is lower only once they have moved. For the states that count it found none more than 0.03 eV lower.", "With r²SCAN+rVV10, VASP also relaxed the states that are stable or nearly so in a larger supercell, of 100 atoms whose images lie 12.3 Å apart, and corrected them likewise. That changed their energies by +0.03 eV at −1. In that cell they and the perfect crystal were last relaxed with four k-points in place of one, which by itself changed their energies by up to 0.02 eV. DD-RSH-CAM wasn't run in that cell, and its energies at those charges are given the same changes. Any other charge takes the change of the nearest one that was repeated.", "As the Fermi level rises through the gap, the defect's charge goes from 0 to −1. (0/−1) is shallow: no deeper state of its hole was found, and a hydrogen-like model with a calculated band mass of 2.6 free-electron masses binds it by roughly 0.11 eV. No positive state was found to be stable in the gap.", "Counting from the valence-band top, the study from r²SCAN+rVV10's energies, in HSE06's gap of 0.3 eV, has (0/−1) shallow, about 0.11 eV from the valence-band top by a hydrogen-like model.", "At a charge of −1, it has 4 O at 2.02 Å, where Sn had 4 O at 2.20 Å, and lies 0.7 Å off the site.", "In DD-RSH-CAM some of the charge is in a band at a charge of 0, so that state is left out.", "The defect's own relaxation in DD-RSH-CAM gained 0.08 eV at +1 and 0.01 eV at −1.", "These further numbers aren't settled. A state at a charge of 0 isn't counted, since some of the charge is in a band. If it is counted, then by DD-RSH-CAM's own states, at +1, 0 and −1, (0/−1) lies 0.07 eV above the valence-band top. The energy of so spread a hole depends on the cell. At its one k-point, the perfect crystal's highest filled level lies 0.26 eV below the valence-band top, and the hole gains up to 0.26 eV by exchange with itself.", "A shallow level's depth isn't the hybrid's own, since the model takes the mass and permittivity that the study in r²SCAN used. In our tests on oxides of Zn, Cd or main-group metals, DD-RSH-CAM's gap was usually wider than the measured one, in nine of them by 0.7 eV on average. So this gap may be too wide, and levels may lie nearer one edge or both than is given."]}, "run_times": ["HSE06 single point, with a search for lower states, in our DFT code (48 atoms): 192 s on 8 vCPUs (AMD EPYC).", "HSE06 relaxation, with a search for lower states, in our DFT code, 4 runs (48 atoms): 207 to 922 s each on 8 vCPUs (Intel Xeon).", "HSE06 band edges of the host in our DFT code (4 atoms): 5 s on 16 vCPUs (AMD EPYC).", "HSE06 relaxation of the host's own cell in our DFT code (4 atoms): 30 s on 8 vCPUs (Intel Xeon).", "HSE06 band edges of the host in our DFT code (4 atoms): 15 s on 8 vCPUs (AMD EPYC).", "DD-RSH-CAM single point, with a search for lower states, in our DFT code (48 atoms): 278 s on 8 vCPUs (AMD EPYC).", "DD-RSH-CAM relaxation, with a search for lower states, in our DFT code, 4 runs (48 atoms): 220 to 1,022 s each on 8 vCPUs (Intel Xeon).", "DD-RSH-CAM band edges of the host in our DFT code (4 atoms): 12 s on 16 vCPUs (AMD EPYC).", "DD-RSH-CAM relaxation of the host's own cell in our DFT code (4 atoms): 20 s on 8 vCPUs (AMD EPYC).", "DD-RSH-CAM band edges of the host in our DFT code (4 atoms): 45 s on 8 vCPUs (Intel Xeon).", "HSE06 single point of a reference in our DFT code, 2 runs (1 to 2 atoms): 10 to 22 s each on 8 vCPUs (AMD EPYC).", "r²SCAN+rVV10 single point, with a search for lower states, in our DFT code, 2 runs (48 atoms): 53 to 76 s each on 8 vCPUs (AMD EPYC, Intel Xeon).", "r²SCAN+rVV10 single point of a reference in our DFT code, 2 runs (1 to 2 atoms): 4 to 5 s each on 8 vCPUs (Intel Xeon)."]}